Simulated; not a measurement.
{"formula": "BaCaBi", "space_group": "P4/nmm", "property": "electric field gradients and quadrupole couplings", "method": {"name": "r²SCAN+rVV10", "program": "dft", "known_error": "In our tests on 74 crystals, none a known magnet or with a U, 83 quadrupole couplings lay typically 10% from the measured ones, but small ones can be far off, and in four salts with nearly degenerate d orbitals Fe's Mössbauer splittings were mostly 1.6 to 3 times too large."}, "notes": ["The gradients are for atoms at rest. Vzz is the tensor's principal value of largest size. A coupling is the size of eQVzz/h, for the isotope's tabulated quadrupole moment Q (Stone, IAEA, INDC(NDS)-0833, 2021, and for Bi arXiv:2503.19488). The gradients are calculated with harder PAW data than usual, which can change the gradients at elements other than Bi by about a tenth.", "Spin–orbit coupling is left out, which can move the gradients at and beside Bi. In our tests it moved some heavy elements' by next to nothing, and Bi's in Bi₂Se₃ by over half.", "The gradients are those of the magnetic state, whose order, uneven filling of the orbitals or slight distortion can give a site a gradient or an asymmetry that the structure's symmetry forbids. Where it makes a site's atoms differ, the largest is given. An NQR line leaves out the hyperfine field of that order, which would split it."], "caution": "Some of these results are doubtful; see the notes after them.", "structure": {"origin_choice": 2, "cell": {"a": 5.005, "c": 9.263}, "sites": [["Ba", "2c", 0.25, 0.25, 0.3528], ["Ca", "2a", 0.75, 0.25, 0], ["Bi", "2c", 0.25, 0.25, 0.7563]], "relaxed_in": "r²SCAN+rVV10", "starting_structure": "a calculated one from the Alexandria database"}, "values": {"sites": {"Ba": {"Vzz_1e21_V_per_m2": -1.27, "asymmetry": 0.0, "isotope": "137Ba", "quadrupole_coupling_size_MHz": 7.26, "highest_NQR_line_MHz": 3.63}, "Ca": {"Vzz_1e21_V_per_m2": -0.9, "asymmetry": 0.0, "isotope": "43Ca", "quadrupole_coupling_size_MHz": 0.892, "highest_NQR_line_MHz": 0.191}, "Bi": {"Vzz_1e21_V_per_m2": 13.1, "asymmetry": 0.0, "Vzz_axis": "along c (towards a neighbouring Ba)", "isotope": "209Bi", "quadrupole_coupling_size_MHz": 133, "highest_NQR_line_MHz": 22.2}}}, "ground_state": {"method": "r²SCAN+rVV10", "program": "dft", "energy_above_hull_meV_per_atom": 70, "magnetic_order": "ferromagnetic", "kind_of_order_is_decided_in_this_method": false}, "notes_on_the_results": {"notes": ["By Löwdin's projections, Bi's p orbital along the axis of Vzz holds 1.33 electrons, and the two across it 1.35 each on average. These counts move charge from anions to cations, so they compare only between sites with like neighbours, and to about 0.03 electron. In our tests an imbalance of under 0.2 electron followed the gradient poorly.", "At Ba and Ca, a coarser mesh of k-points may change the gradient by up to a quarter, or by 0.04 × 10²¹ V/m² where it is small.", "The remaining notes are on the crystal's structure and ground state.", "The crystal lies 70 meV per atom above another structure of this formula, one from OQMD in space group I4/mmm.", "The magnetic order is undecided, since the lowest states are too close to rank with confidence. DFT often gives a metal weak moments that the real one lacks, so this one's may not be real."]}, "run_times": {"this_property": ["r²SCAN+rVV10 single point with electric field gradients, 2 runs (6 atoms, spin-polarised, 800 eV cutoff): 68 s (810 k-points) and 1.7 min (1,728 k-points) on 16 vCPUs (Intel Xeon).", "r²SCAN+rVV10 single point (6 atoms, 392 k-points, spin-polarised): 2.0 min on 4 vCPUs (Intel Xeon).", "Together these used 53 vCPU-minutes."]}}